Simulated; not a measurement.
{"formula": "BaFe4Sb12", "space_group": "Im-3", "property": "phonon-limited electrical resistivity", "method": {"name": "An attempt at harmonic phonons and their coupling to each spin's electrons by linear response in PBEsol, without spin–orbit coupling", "program": "dft", "known_error": "It leaves out magnons and disorder of the spins, and in our tests it gave 0.24 to 0.79 times the measured resistivities of seven magnets that are ordered at 300 K, and Fe's current a polarisation of 21%, against 77% measured in a film (arXiv:2412.20531)."}, "notes": ["It's in PBEsol since we don't run r²SCAN's linear response on magnets.", "The remaining notes are on the crystal's structure and ground state.", "r²SCAN puts the magnetic metals Cr, Fe and Co too low in energy beside many of their compounds, so one that has been made can seem unstable, most of all where that element is among its competing phases.", "r²SCAN can give a metal moments that are too large, or that the real one lacks, and can choose the wrong order."], "caution": "Some of these results are doubtful; see the notes after them.", "values": {"resistivity_300K_microohm_cm": null}, "structure": {"cell": {"a": 9.254}, "sites": [["Ba", "2a", 0, 0, 0], ["Fe", "8c", 0.25, 0.25, 0.25], ["Sb", "24g", 0, 0.1615, 0.3399]], "relaxed_in": "r²SCAN", "starting_structure": "a calculated one from the Materials Project"}, "ground_state": {"method": "r²SCAN", "program": "dft", "energy_above_hull_meV_per_atom": 49, "magnetic_order": "antiferromagnetic"}, "notes_on_the_results": {"notes": ["No value is given. PBEsol loses or turns 78% of its moments, so the response would be of another state than the ground state's. Either state may be the real one.", "Its moments change by 32% with the smearing and k-points of the linear response, so they are too fragile for it.", "The run wasn't on the structure given, but on the one to which it relaxes again in PBEsol."]}, "run_times": {"this_property": ["PBEsol single point (34 atoms, 3×3×3 k-mesh, spin-polarised): 47 s on 4 vCPUs (Intel Xeon).", "PBEsol single point (34 atoms, 128 k-points, spin-polarised): 54 s on 16 vCPUs (Intel Xeon).", "PBEsol relaxation (34 atoms, 54 k-points, spin-polarised, 5 steps): 29 s on 16 vCPUs (Intel Xeon).", "PBEsol DFPT electron–phonon coupling with its ground state and Boltzmann resistivity, stopped early after an imaginary phonon (34 atoms, 32 k-points, 4-point q-mesh, spin-polarised): 36 min on 60 vCPUs (Intel Xeon).", "Together these used 36 vCPU-hours."]}}